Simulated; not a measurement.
{"formula": "Sr2Ir3PtSb4", "space_group": "P-4m2", "property": "Bader charges", "method": {"name": "r²SCAN, with Bader's analysis of the density", "program": "our DFT code", "known_error": "In our tests on over 100 crystals, our DFT code's and VASP's mean charges of an element differed by 0.01 e in the median, and by about 0.3 e at most, in perchlorates, where our DFT code's match a calculation with all the electrons."}, "notes": ["Sites are numbered by element in the order of the structure's list, and are given only where an element's atoms differ by 0.05 e or more.", "A Bader charge is not an oxidation state: in a salt it's usually smaller, and in an alloy it also counts how the atoms share the space.", "Our own script averages the atoms' charges, and gives any maximum of the density on a bond between two like atoms of a non-metal or metalloid to those atoms.", "Electrons between the atoms, as in an electride, count as an atom's unless the density has a maximum there.", "The values leave out spin–orbit coupling."], "structure": {"cell": {"a": 4.661, "c": 10.35}, "sites": [["Sr", "2g", 0, 0.5, 0.2489], ["Ir", "1a", 0, 0, 0], ["Ir", "2g", 0, 0.5, 0.6194], ["Pt", "1b", 0.5, 0.5, 0], ["Sb", "1c", 0.5, 0.5, 0.5], ["Sb", "1d", 0, 0, 0.5], ["Sb", "2g", 0, 0.5, 0.8716]], "relaxed_in": "r²SCAN", "starting_structure": "a calculated one from the Alexandria database"}, "values": {"mean_charges_e": {"Sr": 1.43, "Ir": -1.14, "Pt": -0.89, "Sb": 0.36}, "charges_of_unlike_sites_e": {"Ir1": -0.91, "Ir2": -1.25}, "mean_basin_volumes_Å3": {"Sr": 18.5, "Ir": 25.3, "Pt": 24.3, "Sb": 21.9}}, "ground_state": {"method": "r²SCAN", "program": "our DFT code", "energy_above_hull_meV_per_atom": 54, "magnetic_order": "none"}, "run_times": {"this_property": ["Our DFT code, r²SCAN single point with Bader charges (10 atoms, 384 k-points): 38 s on 4 vCPUs (AMD EPYC)."]}}